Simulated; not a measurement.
{"material": "amorphous In₅₂Ga₂₃Sn₁₉Zn₆ oxide", "family": "amorphous oxide semiconductors", "design": {"base": "In", "second": "Sn", "second_percent": 19, "third": "Zn", "third_percent": 6, "fourth": "Ga", "fourth_percent": 23}, "nominal_atomic_percent": {"Ga": 8.97, "In": 20.27, "O": 61.01, "Sn": 7.41, "Zn": 2.34}, "method": "One cell of this glass, which learned potentials quenched from the melt and DFT then relaxed. One cell's values scatter about the glass's. Springs kept the hot anions from pairing. So fast a quench leaves more disorder than a real glass has, and the composition may really crystallise or unmix. VASP then calculated the cells in r²SCAN+rVV10 at one k-point, without spin. A cell counts as relaxed if no force is over 0.15 eV/Å. A learned potential proposes how the ions follow a strain or a field, and directions in which it slides are pinned. That can leave one cell's modulus a fifth too high. The moduli are Voigt's averages, an upper bound. Neighbours are counted within 1.32 times the cation's usual distance to its three nearest anions, and their means are over the cations. The mean bond length averages each kind of bond's median. The formation energy is from the elements' crystals and molecules, whose runs had their own cutoff and k-meshes, with no correction. The electrons' responses are plain r²SCAN's. ε∞ is from our DFT code, by perturbation theory on a 3×3×3 mesh, with the cells as VASP had relaxed them. The ions' part of κ is VASP's, with Born charges from a finite field at one k-point. The spectrum is VASP's, of independent electrons on a 3×3×3 mesh, with the empty bands raised by HSE06's shift. Tauc's line is fitted where α is 30,000 to 200,000 per cm, and no gap is given where it ends well below the cells' lowest transitions. The index is at 633 nm, from our DFT code's ε∞, with that spectrum's dispersion.", "check_against_measurements": {"summary": "Against measurements on dense films and bulk glasses of oxides and oxynitrides, this method's mean error, and its root-mean-square error in a change, were: density 1% low and 5% (45 cases); Young's modulus 18% low and 21% (29 cases); index 1% high and 3% (34 cases); dielectric constant κ 3% low and 37% (76 cases); Tauc gap 13% low and 23% (31 cases, and 1 with no value). Over amorphous materials of all sorts, they were 1% high and 2% for 50 bond lengths, and 1% high and 13% for 53 coordination numbers. No formation energy or thermal conductivity was compared. Those cases had ε∞ from VASP's finite field at one k-point, so the index and κ with our DFT code's ε∞ haven't been compared with measurements.", "properties": {"density": {"bar": "met", "least_change_taken_as_resolved": "12%"}, "Young's modulus": {"bar": "missed, with an error in a change of 21% (23% among films), against a bar of 11% and 64% for predicting no change", "least_change_taken_as_resolved": "26%"}, "refractive index": {"bar": "missed, with an error in a change of 4.1% among films, against a bar of 3.5% and 19% for predicting no change", "least_change_taken_as_resolved": "7%"}, "dielectric constant κ": {"bar": "missed, with an error in a change of 37% (45% among films), against a bar of 15% and 90% for predicting no change", "least_change_taken_as_resolved": "57%"}, "mean bond length": {"bar": "missed, with an error in a change of 2.7% among films, against a bar of 2% and 22% for predicting no change", "least_change_taken_as_resolved": "4%"}, "mean coordination number": {"bar": "missed, with an error in a change of 13% (15% among films), against a bar of 10% and 69% for predicting no change", "least_change_taken_as_resolved": "17%"}}}, "atoms_in_the_cell": {"Ga": 9, "In": 21, "O": 62, "Sn": 7, "Zn": 3}, "density_g_per_cm3": 6.499, "youngs_modulus_gpa": 117.35, "mean_coordination": 5.375, "mean_bond_length_angstrom": 2.081, "formation_energy_ev_per_atom": -1.822, "static_dielectric_constant": 14.807, "refractive_index": 2.129, "bulk_modulus_gpa": 115.895, "shear_modulus_gpa": 44.075, "electronic_dielectric_constant": 4.297, "hse06_gap_between_levels_at_gamma_ev": 2.365, "failures": [], "structure_from_the_learned_potential": {"cubic_cell_side_angstrom": 10.908, "positions_angstrom": {"Ga": [[1.016, 10.222, 0.252], [0.105, 2.045, 5.051], [5.523, 3.283, 8.817], [8.852, 7.894, 6.391], [5.576, 0.276, 7.362], [1.24, 7.981, 5.981], [1.957, 7.666, 10.281], [8.567, 9.425, 1.46], [9.755, 10.583, 6.106]], "In": [[10.241, 4.4, 2.67], [5.812, 9.371, 10.027], [7.808, 6.026, 8.479], [3.927, 9.299, 1.973], [5.59, 8.064, 7.137], [8.092, 2.699, 7.046], [4.084, 5.604, 4.589], [1.064, 10.144, 3.42], [4.931, 6.213, 10.313], [0.076, 1.402, 9.025], [6.73, 1.053, 0.968], [2.213, 2.338, 2.701], [2.273, 10.112, 8.256], [9.032, 9.592, 9.288], [8.227, 2.015, 3.528], [9.995, 6.521, 0.312], [5.254, 2.506, 4.662], [10.781, 4.747, 7.711], [4.977, 3.782, 1.497], [8.859, 3.599, 10.39], [9.913, 7.847, 3.57]], "O": [[9.042, 4.882, 1.071], [2.103, 8.793, 0.961], [8.315, 9.466, 5.364], [3.146, 10.522, 3.44], [4.087, 6.837, 6.334], [10.305, 0.075, 10.607], [7.54, 10.22, 10.904], [5.373, 9.812, 5.903], [6.415, 1.827, 7.93], [9.641, 0.058, 7.894], [3.322, 7.242, 9.156], [6.121, 5.929, 3.993], [7.954, 7.889, 2.426], [9.579, 2.825, 8.547], [4.185, 1.258, 6.12], [8.782, 4.758, 6.85], [10.428, 2.322, 3.214], [9.69, 5.47, 9.395], [6.134, 5.521, 1.067], [3.125, 2.504, 0.817], [4.012, 3.713, 3.458], [4.323, 10.601, 8.783], [5.552, 2.421, 10.615], [1.16, 0.571, 1.779], [7.134, 6.842, 6.495], [0.979, 8.994, 9.486], [2.033, 0.438, 10.045], [1.382, 4.19, 2.071], [0.628, 3.288, 6.4], [5.544, 8.827, 3.308], [10.186, 9.532, 2.439], [8.558, 2.098, 1.011], [0.272, 2.876, 10.716], [1.764, 4.465, 8.819], [0.213, 0.163, 5.011], [3.596, 4.991, 0.392], [6.692, 9.798, 8.124], [4.786, 4.995, 8.568], [3.386, 4.267, 6.205], [7.16, 4.181, 9.232], [10.515, 8.777, 6.258], [1.275, 6.374, 6.921], [8.568, 4.085, 3.876], [6.721, 1.044, 4.872], [6.184, 2.372, 2.579], [9.329, 8.387, 0.07], [9.174, 1.631, 5.584], [10.826, 6.423, 2.404], [5.136, 8.05, 0.715], [2.537, 9.222, 6.453], [1.182, 8.084, 4.103], [8.896, 7.818, 8.205], [6.52, 3.732, 5.802], [4.811, 10.811, 0.599], [6.183, 7.397, 9.133], [1.481, 1.003, 7.508], [7.711, 10.803, 2.643], [3.74, 2.463, 8.607], [2.011, 2.023, 4.691], [3.668, 6.814, 2.905], [1.173, 6.202, 0.1], [9.221, 6.648, 5.024]], "Sn": [[6.103, 7.07, 2.338], [1.817, 4.186, 0.004], [6.735, 10.058, 4.31], [3.071, 5.679, 7.712], [7.667, 5.291, 5.176], [3.836, 1.259, 10.26], [2.574, 2.489, 6.712]], "Zn": [[10.412, 1.512, 1.199], [1.831, 6.641, 2.45], [3.546, 10.395, 5.286]]}}, "structure_relaxed_by_dft": {"cubic_cell_side_angstrom": 10.892, "positions_angstrom": {"Ga": [[0.99, 10.217, 0.266], [0.121, 2.05, 5.045], [5.511, 3.276, 8.819], [8.852, 7.882, 6.382], [5.572, 0.28, 7.351], [1.244, 7.995, 5.993], [1.935, 7.673, 10.244], [8.582, 9.425, 1.446], [9.758, 10.573, 6.106]], "In": [[10.202, 4.416, 2.677], [5.785, 9.358, 10.024], [7.787, 6.019, 8.471], [3.896, 9.165, 2.025], [5.566, 8.06, 7.131], [8.084, 2.677, 7.022], [4.062, 5.63, 4.554], [1.09, 10.139, 3.413], [4.932, 6.204, 10.304], [0.05, 1.402, 9.013], [6.7, 1.028, 0.985], [2.208, 2.354, 2.699], [2.248, 10.106, 8.245], [9.0, 9.582, 9.26], [8.205, 2.019, 3.516], [9.981, 6.514, 0.305], [5.223, 2.514, 4.668], [10.755, 4.753, 7.695], [4.977, 3.772, 1.497], [8.835, 3.588, 10.386], [9.958, 7.832, 3.548]], "O": [[9.015, 4.881, 1.072], [2.114, 8.801, 0.915], [8.332, 9.449, 5.336], [3.179, 10.503, 3.426], [4.086, 6.826, 6.307], [10.261, 0.093, 10.603], [7.521, 10.202, 10.891], [5.374, 9.795, 5.892], [6.41, 1.834, 7.929], [9.57, 0.104, 7.887], [3.319, 7.24, 9.13], [6.107, 5.914, 3.973], [8.004, 7.856, 2.4], [9.548, 2.832, 8.537], [4.182, 1.256, 6.134], [8.755, 4.754, 6.845], [10.45, 2.36, 3.21], [9.683, 5.457, 9.387], [6.141, 5.494, 1.063], [3.098, 2.505, 0.795], [3.989, 3.735, 3.441], [4.307, 10.584, 8.774], [5.54, 2.403, 10.614], [1.171, 0.595, 1.786], [7.109, 6.849, 6.471], [0.93, 8.988, 9.45], [2.006, 0.447, 10.028], [1.395, 4.22, 2.049], [0.629, 3.301, 6.388], [5.582, 8.787, 3.307], [10.206, 9.539, 2.404], [8.524, 2.104, 1.067], [0.252, 2.873, 10.711], [1.764, 4.448, 8.789], [0.237, 0.166, 5.005], [3.58, 5.007, 0.42], [6.693, 9.795, 8.129], [4.762, 4.986, 8.566], [3.382, 4.262, 6.189], [7.128, 4.2, 9.266], [10.517, 8.793, 6.365], [1.269, 6.365, 6.912], [8.525, 4.084, 3.865], [6.706, 1.05, 4.888], [6.138, 2.345, 2.591], [9.343, 8.386, 0.049], [9.167, 1.637, 5.552], [10.831, 6.399, 2.386], [5.154, 8.015, 0.722], [2.583, 9.2, 6.467], [1.15, 8.129, 4.139], [8.866, 7.798, 8.205], [6.5, 3.728, 5.799], [4.786, 10.766, 0.613], [6.169, 7.39, 9.117], [1.453, 1.007, 7.491], [7.711, 10.786, 2.651], [3.72, 2.456, 8.614], [2.04, 2.023, 4.692], [3.618, 6.838, 2.87], [1.194, 6.178, 0.103], [9.218, 6.64, 5.004]], "Sn": [[6.168, 7.052, 2.32], [1.832, 4.141, 10.849], [6.734, 10.049, 4.316], [3.07, 5.679, 7.684], [7.645, 5.295, 5.178], [3.825, 1.231, 10.258], [2.573, 2.489, 6.721]], "Zn": [[10.386, 1.512, 1.223], [1.895, 6.311, 2.221], [3.545, 10.39, 5.28]]}}, "run_times": ["r²SCAN response to a field in our DFT code, 4 runs (100 to 103 atoms): 28 to 44 s each on one H100."]}